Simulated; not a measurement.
{"formula": "BaCaBiBr", "space_group": "R-3m", "property": "electric field gradients and quadrupole couplings", "method": {"name": "r²SCAN+rVV10", "program": "dft", "known_error": "In our tests on 74 crystals, 83 quadrupole couplings of various elements lay typically 10% from the measured ones, and within 25% four times in five, though small ones can be far off."}, "notes": ["The gradients are for atoms at rest. Vzz is the tensor's principal value of largest size. A coupling is the size of eQVzz/h, for the isotope's tabulated quadrupole moment Q (Stone, IAEA, INDC(NDS)-0833, 2021, and for Bi arXiv:2503.19488). The gradients are calculated with harder PAW data than usual, which can change the gradients at elements other than Bi by about a tenth.", "Spin–orbit coupling is left out, which can move the gradients at and beside Bi. In our tests it moved some heavy elements' by next to nothing, and Bi's in Bi₂Se₃ by over half.", "The remaining notes are on the crystal's structure and ground state.", "Without spin–orbit coupling, the gap in r²SCAN+rVV10 of a compound of Pb, Bi or Po can be far wider than the real one, as it is in PbTe and Bi₂Te₃.", "With spin–orbit coupling a gap in r²SCAN+rVV10 is usually too narrow, so it needn't be nearer the real one than the gap without."], "structure": {"cell": {"a": 5.276, "c": 38.902}, "sites": [["Ba", "6c", 0, 0, 0.1084], ["Ca", "6c", 0, 0, 0.3035], ["Bi", "6c", 0, 0, 0.3874], ["Br", "6c", 0, 0, 0.1954]], "relaxed_in": "r²SCAN+rVV10", "starting_structure": "a calculated one from the Alexandria database"}, "values": {"sites": {"Ba": {"Vzz_1e21_V_per_m2": 0.81, "asymmetry": 0.0, "isotope": "137Ba", "quadrupole_coupling_size_MHz": 4.6, "highest_NQR_line_MHz": 2.3}, "Ca": {"Vzz_1e21_V_per_m2": 0.61, "asymmetry": 0.0, "isotope": "43Ca", "quadrupole_coupling_size_MHz": 0.598, "highest_NQR_line_MHz": 0.128}, "Bi": {"Vzz_1e21_V_per_m2": 0.196, "asymmetry": 0.0, "Vzz_axis": "along c (towards a neighbouring Ca)", "isotope": "209Bi", "quadrupole_coupling_size_MHz": 2.0, "highest_NQR_line_MHz": 0.334}, "Br": {"Vzz_1e21_V_per_m2": 0.55, "asymmetry": 0.0, "isotope": "79Br", "quadrupole_coupling_size_MHz": 4.1, "highest_NQR_line_MHz": 2.05}}}, "ground_state": {"method": "r²SCAN+rVV10", "program": "dft", "energy_above_hull_meV_per_atom": 24, "magnetic_order": "none"}, "notes_on_the_results": {"notes": ["By Löwdin's projections, Bi's p orbital along the axis of Vzz holds 1.43 electrons, and the two across it 1.43 each on average. These counts move charge from anions to cations, so they compare only between sites with like neighbours, and to about 0.03 electron. In our tests an imbalance of under 0.2 electron followed the gradient poorly."]}, "run_times": {"this_property": ["r²SCAN+rVV10 single point with electric field gradients (8 atoms, 144 k-points, 800 eV cutoff): 73 s on 4 vCPUs (AMD EPYC).", "r²SCAN+rVV10 single point (8 atoms, 144 k-points): 30 s on 4 vCPUs (Intel Xeon).", "Together these used 6.9 vCPU-minutes."]}}